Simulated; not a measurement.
{"formula": "Zn3Ga13", "space_group": "Cm", "property": "relaxed structure and formation energy", "method": {"name": "r²SCAN", "program": "dft", "known_error": "On alloys and other crystals with few anions or none in our tests, it missed measured formation enthalpies by 0.05 eV per atom and volumes by 1.5% on average. Its competing phases and elements may have used any of our builds. Put on one zero, their energies agreed within 0.13 meV per atom in nine of ten, but about one magnetic run in fifty ended in another state."}, "notes": ["The hull is built from a list of measured and predicted phases of these elements, in the same method. Most of those were relaxed by a learned potential and then loosely by DFT, which in a few left the potential's cell as it was.", "The states at the Fermi level are averaged over about 0.1 eV.", "A label such as Zn1 counts that element's sites, in the structure's order.", "The formation energy is relative to hcp Zn and α-Ga.", "Our list of phases has no other structure of this formula, so none was compared."], "values": {"formation_energy_eV_per_atom": 0.103, "energy_above_hull_meV_per_atom": 103, "cohesive_energy_eV_per_atom": 2.48, "band_gap_eV": 0.0, "states_at_fermi_level_per_eV_per_atom": 0.38, "unenhanced_sommerfeld_coefficient_mJ_per_K2_per_mol_of_atoms": 0.89, "density_g_per_cm3": 6.51, "volume_Å3_per_atom": 17.57, "magnetic_order": "none", "dimensions_of_bonding": 3, "is_polar": true, "nearest_neighbours_Å": {"Ga–Ga": 2.67, "Zn–Zn": 2.69, "Zn–Ga": 2.7}, "neighbours": {"Zn1 and Zn2": "3 Zn at 2.69 to 2.73 Å and 7 Ga at 2.70 to 2.86 Å", "Zn3": "7 Ga at 2.70 to 2.77 Å and 2 Zn at 2.72 and 2.73 Å", "Ga1": "5 Ga (1 at 2.69 and 4 at 2.78 Å) and 4 Zn (1 at 2.70, 1 at 2.71 and 2 at 2.79 Å)", "Ga2": "7 Ga (2 at 2.70, 1 at 2.78 and 4 at 2.92 Å) and 1 Zn at 2.74 Å", "Ga3": "8 Ga at 2.69 to 2.93 Å [hexagonal bipyramid]", "Ga4 and Ga5": "2 Zn at 2.70 to 2.71 Å and 5 Ga at 2.70 to 2.78 Å", "Ga6 and Ga7": "7 Ga at 2.67 to 2.81 Å and 1 Zn at 2.77 Å", "Ga8 and Ga9": "7 Ga at 2.67 to 2.93 Å and 2 Zn at 2.84 to 2.86 Å"}, "lowest_mixture_of_other_formulas": [{"formula": "Ga", "share_of_atoms": 0.812}, {"formula": "Zn", "share_of_atoms": 0.188}], "energy_above_that_mixture_meV_per_atom": 103}, "structure": {"cell": {"a": 10.579, "b": 10.178, "c": 5.401, "beta": 104.82}, "sites": [["Zn", "2a", 0, 0, 0], ["Zn", "2a", 0.0005, 0, 0.5028], ["Zn", "2a", 0.231, 0, 0.3676], ["Ga", "2a", 0.2394, 0, 0.8725], ["Ga", "2a", 0.4993, 0, 0.4975], ["Ga", "2a", 0.5022, 0, -0.0003], ["Ga", "2a", 0.771, 0, 0.6374], ["Ga", "2a", 0.7715, 0, 0.1374], ["Ga", "4b", 0.2251, 0.238, 0.1152], ["Ga", "4b", 0.2237, 0.2381, 0.6127], ["Ga", "4b", 0.486, 0.255, 0.2429], ["Ga", "4b", 0.4849, 0.2532, 0.7428]], "relaxed_in": "r²SCAN", "before_relaxation": {"source": "a calculated one from the Alexandria database", "space_group": "Cm", "cell": {"a": 10.734, "b": 10.044, "c": 5.644, "beta": 105.1}, "sites": [["Zn", "2a", 0, 0, 0], ["Zn", "2a", 0.0012, 0, 0.5141], ["Zn", "2a", 0.225, 0, 0.3655], ["Ga", "2a", 0.2535, 0, 0.8792], ["Ga", "2a", 0.4855, 0, 0.4934], ["Ga", "2a", 0.5186, 0, 0.0078], ["Ga", "2a", 0.7642, 0, 0.6442], ["Ga", "2a", 0.7801, 0, 0.1526], ["Ga", "4b", 0.1879, 0.2379, 0.1015], ["Ga", "4b", 0.1901, 0.2375, 0.6005], ["Ga", "4b", 0.4491, 0.2517, 0.237], ["Ga", "4b", 0.4519, 0.2536, 0.7373]]}}, "notes_on_the_results": {"notes": ["DFT reaches this structure both by itself and after a learned potential has taken the relaxation's first steps. No distortion of lower symmetry was looked for, except any that an order of spins or orbitals brings, so the crystal may be unstable against one.", "No moments survive from a start with parallel spins."]}, "run_times": {"relaxation_and_ground_state": ["The learned potential PET-MAD, first guess at the structure, which DFT may not use (16 atoms): 12 s on 4 vCPUs (AMD EPYC).", "r²SCAN single point, 3 runs (16 atoms): from 18 s (40 k-points, spin-polarised) to 24 s (120 k-points, light settings) on 4 vCPUs (AMD EPYC), summing to 60 s.", "r²SCAN single point, 2 runs (16 atoms): 17 s (120 k-points, spin-polarised, light settings) and 26 s (324 k-points) on 16 vCPUs (AMD EPYC).", "r²SCAN relaxation, 3 runs (16 atoms): from 14 s (48 k-points, 6 steps) to 32 s (324 k-points, 4 steps) on 16 vCPUs (AMD EPYC), summing to 73 s.", "r²SCAN single point with band energies (16 atoms, 180 k-points, bands at 222 k-points): 54 s on 16 vCPUs (AMD EPYC).", "Together these used 50 vCPU-minutes."]}}